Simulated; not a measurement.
{"material": "amorphous SiO₂/largely crystalline HfO₂ with an oxide layer of 75% Ge and 25% Sc", "family": "dipole layers between amorphous silica and largely crystalline hafnia", "design": {"dopant": "Ge", "codopant": "Sc", "share": 25}, "added_cations_1e14_per_cm2": {"Ge": 5.44, "Sc": 1.81}, "method": "Learned potentials made this structure. NEP89 quenched the two films, and PET-MAD relaxed them, and then, with every mass set to 25 u, melted the middle of the stack at 5000 K, held it at 3200 K for 4.5 ps, cooled it to 1400 K in 9 ps and then to 100 K, and relaxed it. r²SCAN at 500 eV (PAW, Γ point, dipole correction) then relaxed it for up to 12 steps, towards 0.12 eV/Å. Atoms tagged 0 stayed where the potentials put them, and those tagged 2 moved as one body. The undoped stacks' and crystalline oxides' values were calculated beforehand in the DFT code, with the same PAW files. A threshold shift is the vacuum step of a blank, which is the same stack with a layer of HfO₂, less this stack's.", "check_against_measurements": "This method missed its check: for six elements, differences between mean shifts were 0.32 V off, where 0.25 was allowed and predicting no change gives 0.44. That supports a large change's direction, and not its size. The other quantities are unchecked. No measured shift was compared for Ge. Measured with Sc alone, in other stacks: −0.05 V for a whole film of its oxide, with fixed charge taken out (Adachi et al., ECS Transactions 11(4), 157, 2007).", "limits": "There is no silicon channel, gate metal or fixed charge, and the layer was put at the interface by hand. The potentials have no explicit long-range electrostatics. PET-MAD's energies favour large dipoles more than r²SCAN's do, so it probably exaggerates differences between layers. The slab's free faces can set its gap. The melt's height is fixed by an assumed volume for each oxide, which the added thickness mostly repeats.", "note": "This is one small glass. Its step scatters from glass to glass by 0.6 to 1.2 V, depending on the layer, so only the mean of many is a prediction. A state's shares are as the DFT code divides it among the atoms, and another division would give other shares.", "zero_of_the_shifts": "The blank only adds HfO₂ to HfO₂, which should shift nothing, yet its vacuum step lies 0.26 ± 0.05 V from that of the stack with no layer, for an unknown cause. So the zero of these shifts is unsure by about that much, and those from the blank were mostly more negative than the measured ones. This layer's mean shift is negative from the blank and positive from the stack with no layer, so the calculation doesn't show which way it moves a threshold.", "threshold_shift_of_all_cells_V": {"mean": -0.176, "standard_error": 0.079, "cells": 125, "mean_from_the_stack_with_no_layer": 0.093}, "r2SCAN": {"vacuum_step_hafnia_less_silica_eV": -1.411, "slab_gap_eV": 4.156, "highest_filled_state_shares": {"O": 0.94, "Si": 0.0, "Hf": 0.03, "Ge": 0.01, "Sc": 0.02}, "lowest_empty_state_shares": {"O": 0.39, "Si": 0.0, "Hf": 0.61, "Ge": 0.0, "Sc": 0.0}, "threshold_shift_V": -0.234, "largest_force_left_eV_per_angstrom": 0.068, "dopants": {"Ge": {"effective_coordination_number": 4.29, "oxygen_bond_angstrom": 1.775, "share_of_its_oxygens_on_Si": 0.22, "share_of_its_oxygens_on_Hf": 0.61}, "Sc": {"effective_coordination_number": 4.93, "oxygen_bond_angstrom": 2.114, "share_of_its_oxygens_on_Si": 0.09, "share_of_its_oxygens_on_Hf": 0.73}}, "Si_O_Si_bridges": 45, "oxygens_on_one_Si": 6, "O_O_bonds": 0}, "structure_from_the_learned_potentials": {"cell_angstrom": [10.5, 10.5, 29.0], "elements": "O Si Si O O Si Si O O Si O O Si O O O O O Si O O O O O O O O O Si O O Si O O O Si Si O O O Si O O O Si O O Si O O Si Si Si O Si O O O O Si O O Si Si Si O Si Si O O O O O O Hf O Hf Hf O O O O Hf Hf O Hf O O O O O O Hf Hf O O Hf Hf O O Hf O O Hf Hf O O O O Hf Hf O O Hf O O Hf O O O O O Hf O O Hf O Hf O Hf O O O O Hf O O O Hf O O O O Hf O Ge Ge Ge Ge Ge Ge O O O O O O O O O Sc Sc O O O O O", "tags": "01110100000101101000111101010101000000001111011110100011100101011101100111221122212122111222121122112212222111121121112212121211122222121122112111111111111111111111111", "positions_angstrom": [[0.079, 10.281, 7.67], [8.19, 2.759, 11.674], [6.92, 5.422, 10.972], [1.143, 3.982, 9.887], [1.404, 2.57, 7.466], [6.828, 3.029, 9.14], [5.028, 10.358, 7.034], [2.867, 2.865, 5.356], [10.083, 4.404, 7.69], [9.795, 4.608, 6.078], [2.537, 8.238, 8.438], [0.67, 10.488, 12.392], [1.362, 2.436, 5.845], [7.343, 9.488, 11.407], [4.827, 10.017, 11.117], [9.0, 10.304, 5.511], [7.657, 4.304, 11.928], [5.268, 10.115, 8.614], [1.043, 3.939, 8.266], [8.203, 4.44, 5.727], [8.6, 9.077, 9.145], [5.478, 5.766, 11.68], [9.637, 8.554, 11.468], [4.433, 5.344, 17.946], [4.459, 1.349, 6.731], [6.023, 9.854, 13.545], [0.972, 0.906, 5.454], [2.674, 5.527, 11.726], [0.024, 10.211, 6.033], [0.224, 4.933, 12.109], [4.045, 9.175, 6.501], [3.173, 2.19, 11.768], [6.815, 3.069, 7.51], [0.403, 8.743, 5.511], [2.076, 5.134, 7.871], [9.358, 0.05, 8.722], [3.682, 5.298, 8.093], [0.218, 3.483, 5.318], [10.279, 6.094, 5.628], [7.656, 1.917, 5.392], [4.117, 5.016, 11.208], [1.092, 9.176, 10.017], [8.154, 2.622, 10.032], [3.334, 1.37, 10.325], [0.621, 7.326, 6.252], [4.01, 5.317, 9.635], [3.714, 1.218, 12.97], [4.776, 0.612, 9.892], [7.692, 6.859, 10.673], [2.228, 7.192, 6.041], [7.37, 10.422, 12.732], [4.264, 2.882, 6.202], [7.805, 0.562, 6.256], [8.265, 0.832, 7.801], [0.087, 9.825, 11.063], [5.74, 1.917, 9.651], [6.603, 4.595, 9.592], [6.435, 10.212, 6.252], [4.238, 3.925, 7.46], [1.262, 5.276, 10.933], [4.31, 6.599, 7.34], [0.942, 6.614, 10.125], [3.308, 7.849, 7.05], [0.399, 3.497, 12.883], [1.139, 7.841, 9.104], [9.872, 0.536, 10.177], [7.058, 3.302, 5.939], [8.251, 8.407, 10.614], [1.729, 2.733, 12.275], [5.545, 3.432, 5.323], [0.199, 7.421, 7.836], [9.618, 2.602, 12.412], [10.355, 7.349, 19.862], [6.575, 6.94, 18.477], [4.253, 3.796, 22.156], [0.371, 3.799, 23.631], [5.915, 9.135, 19.551], [3.545, 7.24, 17.701], [5.668, 5.551, 21.674], [3.139, 5.546, 21.868], [2.813, 0.294, 23.679], [4.193, 3.455, 11.621], [6.916, 2.045, 23.257], [0.31, 5.349, 19.41], [8.39, 5.546, 21.869], [6.917, 9.044, 23.257], [2.897, 10.125, 16.215], [1.839, 0.43, 19.718], [7.881, 8.926, 19.12], [8.062, 7.294, 23.68], [5.622, 3.799, 23.629], [5.666, 2.049, 21.671], [3.032, 3.748, 18.096], [1.668, 9.043, 23.258], [6.965, 3.951, 19.569], [9.696, 3.69, 20.023], [1.667, 5.545, 23.259], [4.254, 7.296, 22.158], [8.892, 5.74, 18.733], [3.416, 8.955, 13.654], [1.667, 2.045, 23.257], [0.372, 0.298, 23.63], [1.71, 3.734, 19.602], [9.505, 3.796, 22.157], [9.504, 7.297, 22.157], [0.371, 7.3, 23.633], [0.417, 2.05, 21.673], [2.222, 3.921, 16.301], [9.792, 0.238, 20.107], [8.935, 7.576, 17.881], [5.648, 5.465, 19.602], [3.14, 9.045, 21.869], [8.708, 2.746, 15.965], [8.374, 3.873, 17.964], [8.063, 0.294, 23.679], [1.649, 1.86, 17.701], [0.412, 2.638, 16.157], [4.43, 3.802, 20.034], [2.812, 7.292, 23.681], [3.139, 2.047, 21.868], [2.47, 7.327, 15.917], [8.389, 9.046, 21.869], [3.191, 0.261, 18.148], [2.813, 3.795, 23.682], [2.471, 8.727, 18.589], [9.503, 0.296, 22.156], [4.552, 0.244, 19.963], [5.768, 2.155, 19.466], [10.403, 4.207, 17.453], [4.252, 0.296, 22.156], [5.621, 0.3, 23.629], [0.418, 5.55, 21.674], [8.39, 2.047, 21.867], [5.621, 7.299, 23.632], [0.771, 9.172, 19.604], [0.418, 9.049, 21.673], [5.04, 7.334, 16.145], [7.856, 0.005, 16.957], [6.918, 5.545, 23.258], [5.668, 9.049, 21.674], [4.577, 7.368, 19.95], [10.219, 6.89, 16.61], [8.063, 3.795, 23.681], [0.51, 2.039, 19.515], [7.063, 0.588, 19.557], [4.403, 10.127, 12.824], [10.381, 10.274, 13.96], [7.402, 1.621, 16.288], [6.489, 6.548, 16.703], [2.358, 8.911, 15.102], [8.618, 0.092, 18.654], [8.629, 10.148, 13.739], [10.05, 9.399, 18.029], [0.308, 1.04, 15.014], [4.217, 2.055, 18.095], [1.956, 5.93, 18.149], [9.428, 1.764, 18.215], [7.305, 1.502, 12.305], [7.221, 5.005, 16.632], [0.68, 8.848, 14.582], [1.102, 5.695, 16.15], [6.175, 9.498, 15.992], [6.795, 2.486, 17.689], [0.455, 3.839, 14.463], [6.093, 0.941, 15.423], [5.008, 9.425, 17.76], [7.581, 7.909, 16.279]]}, "structure_after_r2SCAN": {"cell_angstrom": [10.5, 10.5, 29.0], "elements": "O Si Si O O Si Si O O Si O O Si O O O O O Si O O O O O O O O O Si O O Si O O O Si Si O O O Si O O O Si O O Si O O Si Si Si O Si O O O O Si O O Si Si Si O Si Si O O O O O O Hf O Hf Hf O O O O Hf Hf O Hf O O O O O O Hf Hf O O Hf Hf O O Hf O O Hf Hf O O O O Hf Hf O O Hf O O Hf O O O O O Hf O O Hf O Hf O Hf O O O O Hf O O O Hf O O O O Hf O Ge Ge Ge Ge Ge Ge O O O O O O O O O Sc Sc O O O O O", "tags": "01110100000101101000111101010101000000001111011110100011100101011101100111221122212122111222121122112212222111121121112212121211122222121122112111111111111111111111111", "positions_angstrom": [[0.079, 10.281, 7.67], [8.221, 2.822, 11.652], [6.926, 5.465, 10.962], [1.17, 3.995, 9.878], [1.404, 2.57, 7.466], [6.85, 3.068, 9.137], [5.028, 10.358, 7.034], [2.867, 2.865, 5.356], [10.083, 4.404, 7.69], [9.795, 4.608, 6.078], [2.537, 8.238, 8.438], [0.714, 10.555, 12.336], [1.362, 2.436, 5.845], [7.397, 9.539, 11.403], [4.907, 10.077, 11.091], [9.0, 10.304, 5.511], [7.673, 4.356, 11.915], [5.268, 10.115, 8.614], [1.043, 3.939, 8.266], [8.203, 4.44, 5.727], [8.618, 9.079, 9.14], [5.486, 5.812, 11.667], [9.67, 8.581, 11.466], [4.689, 5.575, 17.722], [4.459, 1.349, 6.731], [6.071, 9.918, 13.508], [0.972, 0.906, 5.454], [2.677, 5.56, 11.727], [0.024, 10.211, 6.033], [0.204, 4.971, 12.029], [4.045, 9.175, 6.501], [3.208, 2.234, 11.734], [6.815, 3.069, 7.51], [0.403, 8.743, 5.511], [2.076, 5.134, 7.871], [9.358, 0.05, 8.722], [3.682, 5.298, 8.093], [0.218, 3.483, 5.318], [10.279, 6.094, 5.628], [7.656, 1.917, 5.392], [4.124, 5.061, 11.205], [1.098, 9.213, 9.986], [8.195, 2.692, 10.01], [3.37, 1.402, 10.299], [0.621, 7.326, 6.252], [4.004, 5.351, 9.632], [3.77, 1.291, 12.944], [4.809, 0.649, 9.866], [7.7, 6.897, 10.672], [2.228, 7.192, 6.041], [7.42, 10.504, 12.701], [4.264, 2.882, 6.202], [7.805, 0.562, 6.256], [8.265, 0.832, 7.801], [0.104, 9.859, 11.042], [5.778, 1.942, 9.634], [6.606, 4.634, 9.581], [6.435, 10.212, 6.252], [4.238, 3.925, 7.46], [1.282, 5.309, 10.899], [4.31, 6.599, 7.34], [0.951, 6.65, 10.118], [3.308, 7.849, 7.05], [0.438, 3.558, 12.817], [1.136, 7.867, 9.094], [9.861, 0.559, 10.168], [7.058, 3.302, 5.939], [8.28, 8.433, 10.622], [1.755, 2.773, 12.217], [5.545, 3.432, 5.323], [0.199, 7.421, 7.836], [9.64, 2.654, 12.408], [10.587, 7.574, 19.644], [6.848, 7.144, 18.215], [4.545, 4.036, 21.932], [0.663, 4.039, 23.407], [6.161, 9.405, 19.332], [3.761, 7.45, 17.502], [5.96, 5.791, 21.45], [3.431, 5.786, 21.644], [3.105, 0.534, 23.455], [4.221, 3.5, 11.589], [7.208, 2.285, 23.033], [0.548, 5.569, 19.182], [8.682, 5.786, 21.645], [7.209, 9.284, 23.033], [3.079, 10.291, 16.02], [2.088, 0.638, 19.527], [8.11, 9.171, 18.902], [8.354, 7.534, 23.456], [5.914, 4.039, 23.405], [5.958, 2.289, 21.447], [3.291, 3.99, 17.879], [1.96, 9.283, 23.034], [7.218, 4.198, 19.33], [9.962, 3.909, 19.81], [1.959, 5.785, 23.035], [4.546, 7.536, 21.934], [9.124, 5.956, 18.535], [3.425, 9.016, 13.483], [1.959, 2.285, 23.033], [0.664, 0.538, 23.406], [1.958, 3.945, 19.369], [9.797, 4.036, 21.933], [9.796, 7.537, 21.933], [0.663, 7.54, 23.409], [0.709, 2.29, 21.449], [2.44, 4.099, 16.114], [10.037, 0.476, 19.874], [9.133, 7.784, 17.671], [5.91, 5.708, 19.376], [3.432, 9.285, 21.645], [8.914, 2.994, 15.747], [8.592, 4.127, 17.714], [8.355, 0.534, 23.455], [1.89, 2.029, 17.506], [0.609, 2.789, 16.031], [4.694, 4.053, 19.81], [3.104, 7.532, 23.457], [3.431, 2.287, 21.644], [2.654, 7.484, 15.753], [8.681, 9.286, 21.645], [3.413, 0.491, 17.945], [3.105, 4.035, 23.458], [2.704, 8.942, 18.389], [9.795, 0.536, 21.932], [4.813, 0.496, 19.752], [6.012, 2.397, 19.235], [10.633, 4.427, 17.249], [4.544, 0.536, 21.932], [5.913, 0.54, 23.405], [0.71, 5.79, 21.45], [8.682, 2.287, 21.643], [5.913, 7.539, 23.408], [0.998, 9.39, 19.373], [0.71, 9.289, 21.449], [5.249, 7.584, 15.947], [8.083, 0.262, 16.735], [7.21, 5.785, 23.034], [5.96, 9.289, 21.45], [4.853, 7.606, 19.715], [10.441, 7.063, 16.453], [8.355, 4.035, 23.457], [0.765, 2.26, 19.31], [7.316, 0.841, 19.317], [4.458, 10.205, 12.772], [10.438, 10.394, 13.912], [7.613, 1.867, 16.055], [6.714, 6.786, 16.438], [2.45, 9.062, 14.974], [8.867, 0.326, 18.408], [8.682, 10.259, 13.706], [10.277, 9.619, 17.795], [0.427, 1.196, 14.89], [4.45, 2.275, 17.888], [2.204, 6.118, 17.953], [9.702, 1.997, 17.961], [7.327, 1.568, 12.251], [7.471, 5.254, 16.362], [0.75, 8.983, 14.544], [1.289, 5.845, 15.941], [6.406, 9.728, 15.799], [7.005, 2.733, 17.457], [0.602, 3.994, 14.356], [6.326, 1.176, 15.176], [5.251, 9.69, 17.545], [7.815, 8.149, 16.036]]}, "run_times": ["melt and quench of 2 cells with the learned potential PET-MAD, 64 runs (167 atoms): 2,068 to 11,118 s each on 4 vCPUs (AMD EPYC, Intel Xeon).", "r²SCAN relaxation, 128 runs (167 atoms): 99 to 1,210 s each on 16 vCPUs (AMD EPYC, Intel Xeon).", "HSE06 single point, 4 runs (167 atoms): 429 to 736 s each on 16 vCPUs (AMD EPYC)."]}